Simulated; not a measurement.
{"formula": "PrCo(CN)6", "space_group": "P6_3/mmc", "property": "lattice thermal conductivity", "of": {"temperature_K": 600}, "method": {"name": "the phonons' Boltzmann equation with three-phonon, four-phonon and isotope scattering, and wave-like tunnelling between branches, on forces from r²SCAN", "program": "Our DFT code, phono3py 4.13 and FourPhonon 1.3, with our own scripts for the force constants", "known_error": "In our tests near 300 K, some in PBEsol, crystals that were too anharmonic for this method or had imaginary modes came out at 0.3 to 4 times the measured value."}, "notes": ["The crystal is taken as perfectly ordered, and any mixing of its elements on one kind of site, as in a solid solution, would usually lower the conductivity, and greatly if their masses differ widely.", "Wavevectors q are in the reciprocal axes of the conventional cell.", "Our tests of these vibrations against measurement had no crystal with a partly filled 4f shell in the core.", "The remaining notes are on the crystal's structure and ground state.", "Pr is calculated as trivalent, with its 4f electrons held in the core, so their moment and levels are left out. Its PAW file is pslibrary's, regenerated with an added f projector that was set by agreement with VASP.", "The gap in r²SCAN is usually too narrow, but the 4f levels that are left out, above all Pr's and Tb's, can really lie inside a wide gap, and make the real one narrower still.", "r²SCAN puts the magnetic metals Cr, Fe and Co too low in energy beside many of their compounds, so this crystal's energy above the hull may be too high."], "caution": "Some of these results are doubtful; see the notes after them.", "values": {"conductivity_W_per_m_K": null}, "structure": {"cell": {"a": 7.628, "c": 13.257}, "sites": [["Pr", "2c", "1/3", "2/3", 0.25], ["Co", "2a", 0, 0, 0], ["C", "12k", 0.1151, 0.2302, 0.0816], ["N", "12k", 0.1861, 0.3722, 0.1329]], "relaxed_in": "r²SCAN", "starting_structure": "a calculated one from the Materials Project"}, "ground_state": {"method": "r²SCAN", "program": "our DFT code", "energy_above_hull_meV_per_atom": 245, "magnetic_order_without_4f_moments": "none"}, "notes_on_the_results": {"notes": ["The conductivity isn't settled, since the calculation gives its phonons a mean width of 60.6% of their frequencies, counting none as over 100%, which is too wide for the method, whose limit is 8%. That width may be the method's error, since the crystal has stiff bonds, with phonons up to 2253 cm⁻¹, and where such bonds swing, as in a molecular ion, this method can overstate four-phonon scattering. Without four-phonon scattering, whose calculated rates are unsure once they are so high, the mean width would be 6.2%. The fitted force constants give no imaginary phonon.", "The solution itself came to 0.80 W/(m K), as a mean over directions. That and the figures below may be far off, and count as no values. In our tests, crystals that were too anharmonic mostly came out at 0.4 to 0.9 times their measured conductivities, but CuI at 4 times. The force constants were fitted to the forces in 46 randomly displaced supercells, with Born charges found by perturbation theory in our DFT code with r²SCAN.", "By direction, the solution came to 0.73 W/(m K) in the plane of a and b, and 0.93 along c.", "The heat capacity is 1.44 MJ/(m³ K). In displacements as large as classical thermal motion's, the cubic forces are 20% of the harmonic ones. The strongest bonds set that figure, which says little of a loosely held atom. Over all the modes, most of which carry little heat, the phonons' widths are on average 60.6% of their frequencies, and would be 6.2% without four-phonon scattering. Four-phonon collisions make 69% of the scattering of those that carry the heat.", "Half of the heat is carried by phonons below 37 cm⁻¹, and nine tenths below 88, in a spectrum that reaches 2253 and whose widest gap runs from 597 to 2201. Half is carried by free paths of over 2.9 nm, in modes that hold 0.45% of the heat capacity. Half is carried by phonons that are faster than 3.5 km/s, and half by those that live longer than 0.69 ps. These medians follow whichever modes still carry the heat, so more scattering can raise them.", "By frequency, in steps of 20 cm⁻¹ from zero, the shares of the heat are 16, 42, 17, 11, 6, 2 and 1%, with 5% above 140. By branch, counted from the lowest at each wavevector, the first 6 carry 33, 32, 7, 5, 1 and 2%, and the other 78 together 19%.", "These are the 8 modes with the largest shares of the heat on this mesh of 245 wavevectors, each with its number of equivalent wavevectors, its frequency, speed and lifetime, and their joint share: branch 1 at q = (1/7, 0, 1/5), ×12, 19 cm⁻¹, 3.5 km/s, 3.8 ps, 13.5%; branch 2 at q = (1/7, 0, 1/5), ×12, 27 cm⁻¹, 4.0 km/s, 2.3 ps, 10.7%; branch 2 at q = (1/7, 0, 0), ×6, 32 cm⁻¹, 4.0 km/s, 1.3 ps, 3.8%; branch 1 at q = (1/7, 0, 2/5), ×12, 29 cm⁻¹, 4.4 km/s, 0.86 ps, 3.7%; branch 2 at q = (1/7, 1/7, 1/5), ×12, 38 cm⁻¹, 4.6 km/s, 0.76 ps, 3.7%; branch 2 at q = (0, 0, 1/5), ×2, 23 cm⁻¹, 4.5 km/s, 4.1 ps, 3.5%; branch 1 at q = (0, 0, 1/5), ×2, 23 cm⁻¹, 4.5 km/s, 4.1 ps, 3.5%; branch 3 at q = (1/7, 0, 0), ×6, 40 cm⁻¹, 5.3 km/s, 0.56 ps, 2.8%. The modes nearest Γ also stand for the longer waves that the mesh misses, so their shares, and those of the lowest frequencies, depend on the mesh. The four-phonon rates are sampled at random, so the lifetime and share of a mode that is scattered mostly that way can be far off.", "It would be 80% higher without four-phonon scattering, the same with one isotope of each element, and the same by relaxation times, which treat every collision as resisting the flow. Tunnelling between modes gives 79% of it, or 0.63 W/(m K), which is left out of the shares of the heat above. Our own correction for the longest sound waves, which phono3py's mesh samples poorly, gives 3% of the conductivity. In grains of 100 nm, whose walls scatter every phonon, it is 0.79 W/(m K), or 99% as much. That includes 0.63 W/(m K) of tunnelling, which was calculated again with the walls' scattering added to the modes' widths. Of the heat in those grains, tunnelling aside, half is carried below 39 cm⁻¹ and nine tenths below 91, and the lowest three branches carry 71%. With tunnelling, the conductivity within such a grain is 0.72 W/(m K) along a, 0.72 along b and 0.92 along c. Tunnelling isn't calculated again for the mean values without four-phonon scattering and with one isotope of each element, but is held at 0.63 W/(m K).", "By the fitted force constants, the lowest optical mode at Γ is 41 cm⁻¹, moving the atoms mostly perpendicular to c, with 74% of its kinetic energy on N and 26% on C; and the lowest mode of the waves that double the cell, at M, is 32 cm⁻¹, moving the atoms mostly perpendicular to c, with 38% of its kinetic energy on Pr, 25% on N, 20% on C and 18% on Co. Under 40 cm⁻¹ the fit can be off by tens of cm⁻¹, and can hide a weak instability. A mode can be low because its atoms are heavy, so these shares needn't show which atom is held most loosely.", "At 600 K its phonons are strongly damped. Heat then also shifts their frequencies, which is left out, and can change the value by a third or more. The widths and the four-phonon share may be too high, and the conductivity too low, since the crystal has stiff bonds, with phonons up to 2253 cm⁻¹, and where such bonds swing, as in a molecular ion, this method can overstate four-phonon scattering. The 4f levels of Pr, which scatter phonons and hold heat in a real crystal, are left out.", "A separate calculation of its harmonic spectrum, by frozen waves, found no imaginary mode at its own wavevectors."]}, "run_times": {"this_property": ["Drawing of randomly displaced supercells: 1 s on 4 vCPUs (AMD EPYC).", "Our DFT code, r²SCAN single point, 48 runs: from 7 s (84 atoms, 2 k-points) to 61 s (140 atoms, 2 k-points) on 16 vCPUs, summing to 17 min.", "Our DFT code, r²SCAN single point, 2 runs (84 atoms, 1 k-point): 33 s each on 4 vCPUs (Intel Xeon).", "Our DFT code, r²SCAN DFPT permittivity and Born charges with their ground state (28 atoms, 18 k-points): 87 s on 16 vCPUs (AMD EPYC).", "phono3py and FourPhonon, phonon Boltzmann transport with three-phonon scattering and randomly sampled four-phonon processes, after a fit of force constants to given forces (28 atoms, 245 three-phonon q-points): 6.6 min on 16 vCPUs (AMD EPYC).", "Together these used 6.7 vCPU-hours."]}}